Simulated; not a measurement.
{"formula": "Ge3O4", "space_group": "P4_2/mbc", "property": "point defect", "of": {"defect": "N on O's site", "site": ["O", "8h", 0.1023, 0.6203, 0]}, "method": {"name": "HSE06 supercell at one k-point, with the atoms held where r²SCAN left them after a search in PBEsol, and corrected for its size", "program": "VASP 6.6.1, with our DFT code for the band gap and the permittivities, and pydefect 0.10.1 for the correction", "known_error": "Only two deep acceptors' levels were checked, which were 0.06 and 0.13 eV deeper than measured; it binds localised holes less deeply than our study in r²SCAN, by up to 2 eV in the widest gaps."}, "notes": ["Only the nearest neighbours are listed, so longer bonds may be left out.", "The remaining notes are on the crystal's structure and ground state.", "The gap in r²SCAN is typically 20 to 30% too narrow, by our tests."], "caution": "Some of these results are doubtful; see the notes after them.", "values": {"host_band_gap_eV": 3.18, "stable_charges": [0, -1], "further_charges_may_be_stable": true, "transition_levels": [{"charges": "0/-1", "above_valence_band_eV": 0.6, "below_conduction_band_eV": 2.58}]}, "structure": {"cell": {"a": 8.042, "c": 5.641}, "sites": [["Ge", "4d", 0, 0.5, 0.25], ["Ge", "8h", 0.1479, 0.1674, 0], ["O", "8g", 0.3318, 0.8318, 0.25], ["O", "8h", 0.1023, 0.6203, 0]], "relaxed_in": "r²SCAN", "starting_structure": "a guess, made by putting other elements into another crystal's structure, and relaxing or resizing it with learned potentials"}, "ground_state": {"method": "r²SCAN", "program": "our DFT code", "energy_above_hull_meV_per_atom": 100, "magnetic_order": "none"}, "notes_on_the_results": {"notes": ["Charges from +1 to −1 were calculated, in a supercell of 56 atoms whose images lie 9.8 Å apart. There, at one mean-value k-point, away from Γ, VASP relaxed ten defect structures with PBEsol, and then, with r²SCAN, the best at each charge that the defect held. A relaxation stops, often at its first step in the second functional, once it is predicted to gain under 4 meV more in the first or 8 meV in the second, and that gain is counted. One that runs out of steps may have up to 50 meV left. The size correction (after Kumagai and Oba) uses a static permittivity of 12.1 to 15.7 by axis. Of two sites it is on the one that is lowest at a charge of −1, by 0.49 eV in PBEsol. Its other charges were started only there, and on another site its levels may differ.", "VASP then ran HSE06 on two of the defect's structures and on the perfect cell, with the atoms held. Those are the states that were stable in r²SCAN or might become so, and the hybrid hasn't tested any other charge. The valence-band top is the perfect cell's highest level, moved by r²SCAN's step from its k-point to the true top, and the gap of 3.2 eV is HSE06's by our DFT code.", "As the Fermi level rises through the gap, the defect's charge goes from 0 to −1. (0/−1) lies 0.60 eV above the valence-band top and 2.58 eV below the conduction-band bottom. No positive state was found to be stable in the gap (but no starting structure put a second hole into the first one's distortion).", "Counting from the valence-band top, the study from r²SCAN's energies, in the same gap, has (0/−1) at 0.88 eV. That study's energy at a charge of 0 isn't plain r²SCAN's, whose self-interaction tends to spread a carrier. The trapped hole's energy is taken from its orbital, as calculated in the same structure without that carrier.", "At a charge of −1, it has 4 Ge at 1.90 to 2.19 Å, where O had 3 Ge at 1.90 to 2.04 Å. At a charge of 0, with one unpaired electron and 60% of the atoms' spin on one Ge and one N, it has 3 Ge at 1.86 to 1.92 Å, where O had 3 Ge at 1.90 to 2.04 Å.", "With self-interaction taken out, the study in r²SCAN traps a hole 0.88 eV from the valence-band top, at a charge of 0. Methods can differ by half an eV or more on such a carrier, even on one structure.", "HSE06 often makes so wide a gap too narrow, by a few tenths of an eV or, in the widest, by over 2 eV, so levels may lie further from one edge or both than is given, and one just inside the true gap may be missed.", "The remaining notes are on the crystal's structure and ground state.", "Learned potentials relaxed some other structures of this formula and put them higher, and DFT didn't calculate them, so one may still be lower."]}, "run_times": {"this_property": ["Our DFT code, r²SCAN single point (28 atoms, 24 k-points): 11 s on 4 vCPUs (AMD EPYC).", "Our DFT code, HSE06 single point with band energies (28 atoms, 36 k-points, bands at 1 k-point): 1.9 min on 16 vCPUs (AMD EPYC).", "Our DFT code, r²SCAN single point with band energies (28 atoms, 54 k-points, bands at 4 k-points): 18 s on 4 vCPUs (AMD EPYC).", "Our DFT code, r²SCAN DFPT Γ-point phonons, permittivity and Born charges with their ground state (28 atoms, 48 k-points, further k-points of its own for the field's response): 1.8 min on 16 vCPUs (AMD EPYC).", "pydefect, finite-size charge corrections, 16 runs: 2 to 4 s each on 4 vCPUs (AMD EPYC), summing to 36 s.", "Its runs, timed or not, include those on the perfect crystal, and the semilocal search for the defect's structures."]}}